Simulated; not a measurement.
{"formula": "BiNbO4", "space_group": "Cmc2_1", "property": "band gap", "method": {"name": "HSE06, without phonons or spin–orbit coupling, but for the values that name the coupling", "program": "dft", "known_error": "In our tests on 25 oxides of early transition metals to which it gave 2 to 4 eV, HSE06 missed the measured gap, mostly an edge of absorption, by 0.4 eV on average, and was usually too wide."}, "notes": ["HSE06's band edges were sought on its k-mesh, at points where the ground state's bands lie at or near their edges, and where its own levels pointed to a narrower gap. So a place that symmetry doesn't fix is usually taken from those bands, and is only rough.", "The change that spin–orbit coupling makes to the gap is from HSE06 made self-consistent with it.", "Coordinates of k are in the reciprocal axes of the conventional cell."], "caution": "The crystal's structure or ground state is in some doubt; see the notes after the results.", "values": {"band_gap_eV": 3.62, "gap_type": "indirect", "valence_top_at": "near k = (0.46, 0.05, 0.04)", "conduction_bottom_at": "zone-boundary point k = (0, 1, 0)", "least_direct_gap_eV": 3.92, "least_direct_gap_at": "near k = (0, 0.02, 0.17)", "band_gap_with_spin_orbit_eV": 3.44, "least_direct_gap_with_spin_orbit_eV": 3.9}, "measured": ["Measured on BiNbO4 (phase not stated): band gap 3.5 eV.", "Measured on BiNbO4 (P-1): band gap 3.36 eV (powder, diffuse reflectance).", "Measured on BiNbO4 (phase not stated): band gap 2.6 eV.", "Measured on NbBiO4 (P-1): optical gap 3.36 eV (at an unstated temperature, by diffuse reflectance, on a polycrystal)."], "structure": {"cell": {"a": 3.915, "b": 15.106, "c": 5.645}, "sites": [["Bi", "4a", 0, 0.1923, 0], ["Nb", "4a", 0, 0.4177, 0.0444], ["O", "4a", 0, 0.0933, 0.582], ["O", "4a", 0, 0.3009, 0.276], ["O", "4a", 0, 0.3241, 0.806], ["O", "4a", 0, 0.4805, 0.3622]], "relaxed_in": "r²SCAN", "starting_structure": "a calculated one from the Open Quantum Materials Database"}, "ground_state": {"method": "r²SCAN", "program": "dft", "energy_above_hull_meV_per_atom": 25, "band_gap_eV": 2.76, "band_gap_with_spin_orbit_eV": 2.61, "magnetic_order": "none"}, "notes_on_the_results": {"notes": ["The remaining notes are on the crystal's structure and ground state.", "The crystal lies 25 meV per atom above another structure of this formula, a measured one (COD 1532718) in space group Pnna."]}, "run_times": {"this_property": ["HSE06 single point with band energies, 2 runs (12 atoms, bands at 4 k-points): 41 s (36 k-points) and 60 s (48 k-points) on 16 vCPUs.", "HSE06+SOC single point with band energies (12 atoms, 36 k-points, bands at 4 k-points): 4.8 min on 16 vCPUs (AMD EPYC).", "Together these used 1.7 vCPU-hours."]}}